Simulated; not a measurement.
{"formula": "Li2NpPuN4", "space_group": "I-4m2", "property": "Bader charges", "method": {"name": "r²SCAN, with Bader's analysis of the density", "program": "our DFT code", "known_error": "In our tests on over 100 crystals, our DFT code's and VASP's mean charges of an element differed by 0.01 e in the median, and by about 0.3 e at most, in perchlorates, where our DFT code's match a calculation with all the electrons."}, "notes": ["A Bader charge is not an oxidation state: in a salt it's usually smaller, and in an alloy it also counts how the atoms share the space.", "Our own script averages the atoms' charges, and gives any maximum of the density on a bond between two like atoms of a non-metal or metalloid to those atoms.", "The values leave out spin–orbit coupling.", "The remaining notes are on the crystal's structure and ground state.", "A partly filled 5f shell has several states in r²SCAN, and a calculation can end in one that is up to 0.1 eV per atom above the lowest, with another gap and another ranking of the magnetic orders.", "The ground state's moments on neptunium and plutonium are the spins alone, without the orbital moments that spin–orbit coupling brings. The real moments on neptunium and plutonium, and their order, may be quite different, or they may vanish.", "r²SCAN puts the filled 5f levels of neptunium and plutonium too high and the empty ones too low, so the real gap may be much wider than r²SCAN's.", "The ground state's two gaps alone don't show whether spin–orbit coupling has inverted the bands.", "With spin–orbit coupling a gap in r²SCAN is usually too narrow, unless the bands are inverted, so it needn't be nearer the real one than the gap without.", "r²SCAN can choose the wrong magnetic order, or give one to a crystal that really has none."], "caution": "The crystal's structure or ground state is in some doubt; see the notes after the results.", "structure": {"cell": {"a": 4.355, "c": 10.967}, "sites": [["Li", "2a", 0, 0, 0], ["Li", "2c", 0, 0.5, 0.25], ["Np", "2b", 0, 0, 0.5], ["Pu", "2d", 0, 0.5, 0.75], ["N", "4e", 0, 0, 0.3035], ["N", "4f", 0, 0.5, 0.5303]], "relaxed_in": "r²SCAN", "starting_structure": "a calculated one from the Alexandria database"}, "values": {"mean_charges_e": {"Li": 0.88, "Np": 2.32, "Pu": 2.1, "N": -1.55}, "mean_basin_volumes_Å3": {"Li": 3.5, "Np": 15.2, "Pu": 17.0, "N": 16.2}}, "ground_state": {"method": "r²SCAN", "program": "our DFT code", "energy_above_hull_meV_per_atom": 0, "magnetic_order": "ferromagnetic", "kind_of_order_is_decided_in_this_method": false}, "notes_on_the_results": {"notes": ["The remaining notes are on the crystal's structure and ground state.", "The magnetic order is undecided, since an order that lay near or below parallel spins in rougher runs has no final run on this structure.", "The gap depends on the magnetic order: on the k-points of the final runs in r²SCAN, an order with opposed spins at +12.9 meV per Np or Pu atom has a gap about 0.6 eV wider than the given order's.", "A distortion to a lower symmetry strains the crystal by up to 0.2% and shifts atoms by up to 0.01 Å, which is averaged out in the structure that is given."]}, "run_times": {"this_property": ["Our DFT code, r²SCAN single point with Bader charges (16 atoms, 288 k-points, spin-polarised): 3.0 min on 16 vCPUs (Intel Xeon)."]}}